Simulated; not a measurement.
{"formula": "CaMgIn", "space_group": "P4/nmm", "property": "plasma frequency and Fermi velocity", "method": {"name": "r²SCAN", "program": "The DFT code and BoltzTraP2 26.3.1", "known_error": "In our tests on 28 metals, its plasma frequencies missed the measured ones by 13% in the median and were mostly too high, most of all in the magnets Fe and FeSn, at 1.7 and 2.6 times the measured."}, "notes": ["BoltzTraP2 interpolated the bands from 300 irreducible k-points. The sums over the Fermi surface are at 300 K, without spin–orbit coupling. The plasma frequency is Drude's, unscreened. All electrons are taken to have one mean free path λ, which isn't calculated. Correlations that make electrons heavier are left out."], "values": {"plasma_frequency_eV": 4.22, "rms_fermi_velocity_1e5_m_per_s": 6.06, "resistivity_times_mean_free_path_1e-16_ohm_m2": 18.0, "lowest_plasma_frequency_eV": 1.91, "highest_plasma_frequency_eV": 4.99, "resistivity_times_mean_free_path_along_best_axis_1e-16_ohm_m2": 13.2, "resistivity_times_mean_free_path_along_worst_axis_1e-16_ohm_m2": 64.4}, "structure": {"origin_choice": 2, "cell": {"a": 4.518, "c": 8.211}, "sites": [["Ca", "2c", 0.25, 0.25, 0.3453], ["Mg", "2a", 0.75, 0.25, 0], ["In", "2c", 0.25, 0.25, 0.7564]], "relaxed_in": "r²SCAN", "starting_structure": "a calculated one from the Alexandria database"}, "ground_state": {"method": "r²SCAN", "program": "dft", "energy_above_hull_meV_per_atom": 8, "magnetic_order": "none"}, "notes_on_the_results": {"notes": ["The plasma frequency is 4.99 eV in the ab plane and 1.91 along c, with a root mean square of 4.22. On their own k-mesh, these sums have 0.52 states per eV and atom at the Fermi level.", "The resistivity times λ is 13.2 × 10⁻¹⁶ Ω m² in the ab plane and 64.4 along c, with a harmonic mean of 18.0.", "The remaining notes are on the crystal's structure and ground state.", "The crystal lies 8 meV per atom above another structure of this formula, one from OQMD in space group P-62m."]}, "run_times": {"this_property": ["r²SCAN single point with band energies, 2 runs (6 atoms, 294 k-points): 12 s (bands at 54 k-points) and 19 s (bands at 126 k-points) on 4 vCPUs (AMD EPYC).", "r²SCAN single point with band energies, 3 runs (6 atoms, 294 k-points): from 6 s (bands at 300 k-points) to 11 s (bands at 320 k-points) on 16 vCPUs (AMD EPYC), summing to 24 s.", "BoltzTraP2, band interpolation and Boltzmann transport, 3 runs (6 atoms, 5 bands): from 5 s (54 irreducible k-points) to 6 s (300 irreducible k-points) on 4 vCPUs (Intel Xeon), summing to 16 s.", "Together these used 9.5 vCPU-minutes."]}}